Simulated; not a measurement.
{"formula": "Sr3Pt2Bi4", "space_group": "C2/m", "property": "optical response and colour of a metal", "method": {"name": "r²SCAN+rVV10", "program": "dft", "known_error": "In our tests on 21 metals, its reflectance near 633 nm missed the measured one by 4 percentage points in the median, but by 19 to 28 in copper, TiN and AuAl₂, and in an earlier test by 38 in VN."}, "notes": ["The spectrum is that of independent particles, without local fields or spin–orbit coupling. The free electrons' damping isn't calculated, but taken as 0.1 eV. The transitions between bands are smeared by 0.1 eV, and their lifetimes, which would smooth peaks and dips, are left out.", "A reflectance is a flat surface's at normal incidence, and the colour is that of its mirror reflection in daylight. They and ε are means over polarisations. The film is free-standing and has that mean ε, and the sunlight is AM1.5G. The sphere is far smaller than the wavelength, and a value for a range is a mean over photon energy.", "The lowest plasmon is taken as the first energy at which ε₁ rises through zero with an ε₂ under 2, or under 5 if that zero is sharp. The strongest peak of energy loss can lie far higher. Over 8 eV ε₁ often grazes zero, so the plasmon can be many eV wide, and another zero could have counted. Its energy hasn't been tested against measurement."], "structure": {"cell": {"a": 11.894, "b": 4.719, "c": 9.514, "beta": 99.53}, "sites": [["Sr", "2a", 0, 0, 0], ["Sr", "4i", 0.3802, 0, 0.3039], ["Pt", "4i", 0.2894, 0, 0.5833], ["Bi", "4i", 0.089, 0, 0.3741], ["Bi", "4i", 0.2929, 0, 0.8933]], "relaxed_in": "r²SCAN+rVV10", "starting_structure": "a calculated one from the Alexandria database"}, "values": {"unscreened_plasma_energy_of_free_electrons_eV": 2.74, "least_unscreened_plasma_energy_over_polarisations_eV": 1.54, "polarisation_of_plasmon_and_onset": "in the direction in which the crystal conducts best", "lowest_plasmon_eV": 11.11, "interband_onset_eV": null, "reflectance_percent": {"450 nm": 42, "550 nm": 46, "633 nm": 48, "650 nm": 49}, "permittivity_at_633_nm": {"ε1": 0.64, "ε2": 13}, "interband_ε2": {"0.5 eV": 24, "0.75 eV": 35, "1 eV": 28, "1.25 eV": 29, "1.5 eV": 21, "2 eV": 13, "3 eV": 11, "5 eV": 8.1}, "colour_CIELAB": {"L*": 73, "a*": 1, "b*": 4, "C*": 4}, "sunlight_absorbed_by_an_opaque_piece_percent": 49, "daylight_through_a_10_nm_film_percent": 35, "width_of_hyperbolic_range_eV": 0.0, "absorption_of_a_small_sphere_in_water_um2_per_um3": {"400 to 700 nm": 18, "700 to 1350 nm": 5.5}, "mean_interband_ε2_from_800_to_2500_nm": 29}, "ground_state": {"method": "r²SCAN+rVV10", "program": "dft", "energy_above_hull_meV_per_atom": 68, "magnetic_order": "none"}, "notes_on_the_results": {"notes": ["The free electrons' plasma energy is 2.74 eV (3.3 at 35° from c, 3.1 along b and 1.5 at 45° from a). The plasmon is given for light polarised in the direction in which the crystal conducts best. That polarisation's ε₁ first rises through zero at 0.40 eV, but with an ε₂ of 37 that is too damped to count as a plasmon. The lowest zero that is sharp, or has little loss, is the plasmon at 11.11 eV.", "Up to 8 eV, the mean ε₂ of the transitions between bands has a local peak of 35 at 0.8 eV. For light polarised in the direction in which the crystal conducts best, the ε₂ of the transitions between bands is already over 1 at 0.3 eV, the lowest energy that is looked at, so no onset is given. A clear window, in which it stays under 1 just above the plasmon, is looked for only where the plasmon lies under 5 eV.", "At 633 nm, by axis, ε is −8.5 + 13i at 27° from c, 2.4 + 15i along b and 8.0 + 11i at 36° from a. Depending on the polarisation, the reflectance runs from 38 to 62%, a contrast of 24 points.", "The absorption of a small sphere of it in water has no strong, clear peak between 0.5 and 5 eV, but rises to 62 μm² per μm³ by 5 eV. The sphere's plasmon needs ε₁ near −3.5 and a small ε₂.", "From 1.21 eV to 4.94 eV, ε₁ is negative for one polarisation and positive for another, and that is the widest of several such stretches. But to count as hyperbolic it has to be larger in size than ε₂ in both, and no such range is 0.05 eV wide. Within that stretch it comes nearest at 1.88 eV, where ε is −9.8 + 14i at 29° from c and 7.6 + 11i at 38° from a."]}, "run_times": {"this_property": ["r²SCAN+rVV10 single point with independent-particle optics (9 atoms, 240 k-points, 161 bands, k·p interpolation between the k-points): 59 s on 16 vCPUs (AMD EPYC)."]}}